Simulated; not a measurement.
{"formula": "Ni3P", "space_group": "Pnma", "property": "optical response and colour of a metal", "method": {"name": "r²SCAN", "program": "dft", "known_error": "In our tests on 21 metals, its reflectance near 633 nm missed the measured one by 4 percentage points in the median, but by 19 to 28 in copper, TiN and AuAl₂, and in an earlier test by 38 in VN."}, "notes": ["The spectrum is that of independent particles, without local fields or spin–orbit coupling. The free electrons' damping isn't calculated, but taken as 0.1 eV. The transitions between bands are smeared by 0.1 eV, and their lifetimes, which would smooth peaks and dips, are left out.", "A reflectance is a flat surface's at normal incidence, and the colour is that of its mirror reflection in daylight. They and ε are means over polarisations. The film is free-standing and has that mean ε, and the sunlight is AM1.5G. The sphere is far smaller than the wavelength, and a value for a range is a mean over photon energy.", "The lowest plasmon is taken as the first energy at which ε₁ rises through zero with an ε₂ under 2, or under 5 if that zero is sharp. The strongest peak of energy loss can lie far higher. Over 8 eV ε₁ often grazes zero, so the plasmon can be many eV wide, and another zero could have counted. Its energy hasn't been tested against measurement."], "caution": "The crystal's structure or ground state is in some doubt; see the notes after the results.", "structure": {"cell": {"a": 6.137, "b": 6.606, "c": 4.28}, "sites": [["Ni", "4c", 0.0284, 0.25, 0.0947], ["Ni", "8d", 0.1737, 0.0598, 0.6172], ["P", "4c", 0.3789, 0.25, 0.9282]], "relaxed_in": "r²SCAN", "starting_structure": "a calculated one from the Alexandria database"}, "values": {"unscreened_plasma_energy_of_free_electrons_eV": 3.44, "least_unscreened_plasma_energy_over_polarisations_eV": 2.54, "polarisation_of_plasmon_and_onset": "along c", "lowest_plasmon_eV": 20.56, "interband_onset_eV": null, "reflectance_percent": {"450 nm": 41, "550 nm": 53, "633 nm": 60, "650 nm": 60}, "permittivity_at_633_nm": {"ε1": -6.5, "ε2": 17}, "interband_ε2": {"0.5 eV": 67, "0.75 eV": 51, "1 eV": 37, "1.25 eV": 30, "1.5 eV": 27, "2 eV": 16, "3 eV": 11, "5 eV": 6.4}, "plasmonic_quality_−ε1/ε2_at_633_nm": 0.38, "colour_CIELAB": {"L*": 78, "a*": 1, "b*": 12, "C*": 12}, "sunlight_absorbed_by_an_opaque_piece_percent": 41, "daylight_through_a_10_nm_film_percent": 32, "width_of_hyperbolic_range_eV": 0.0, "absorption_of_a_small_sphere_in_water_um2_per_um3": {"400 to 700 nm": 21, "700 to 1350 nm": 5.1}, "mean_interband_ε2_from_800_to_2500_nm": 40}, "ground_state": {"method": "r²SCAN", "program": "dft", "energy_above_hull_meV_per_atom": 20, "magnetic_order": "none"}, "notes_on_the_results": {"notes": ["The DFT code found the electrons' ground state again for the spectrum, with its own PAW datasets, at the structure that an earlier build had relaxed. The spectrum's ε₁ includes, at each photon energy, the part from the empty bands above those that are summed, and from the atoms' cores where their datasets allow that.", "The free electrons' plasma energy is 3.44 eV (2.9 along a, 2.5 along b and 4.5 along c). The plasmon is given for light polarised along c, where the crystal conducts best. That polarisation's ε₁ first rises through zero at 2.55 eV, but with an ε₂ of 8.2 that is too damped to count as a plasmon. The lowest zero that is sharp, or has little loss, is the plasmon at 20.56 eV.", "For light polarised along c, the ε₂ of the transitions between bands is already over 1 at 0.3 eV, the lowest energy that is looked at, so no onset is given. A clear window, in which it stays under 1 just above the plasmon, is looked for only where the plasmon lies under 5 eV.", "At 633 nm, depending on the polarisation, it reflects 61% along a, 63% along b and 54% along c, a contrast of 9 points.", "The absorption of a small sphere of it in water has no strong, clear peak between 0.5 and 5 eV, but rises to 60 μm² per μm³ by 5 eV. The sphere's plasmon needs ε₁ near −3.5 and a small ε₂.", "From 0.60 eV to 1.58 eV, ε₁ is negative for one polarisation and positive for another, and that is the widest of several such stretches. But to count as hyperbolic it has to be larger in size than ε₂ in both, and no such range is 0.05 eV wide. Within that stretch it comes nearest at 1.36 eV, where ε is 5.8 + 33i along a, −11 + 37i along b and −7.3 + 20i along c.", "The remaining notes are on the crystal's structure and ground state.", "The crystal lies 20 meV per atom above another structure of this formula, a measured one (COD 9011823) in space group I-4."]}, "run_times": {"this_property": ["r²SCAN single point with independent-particle optics (16 atoms, 350 k-points, 122 empty bands, k·p interpolation between 175 of the k-points): 77 s on 16 vCPUs (Intel Xeon)."]}}